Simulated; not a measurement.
{"material": "amorphous Si₀.₈Ti₀.₂O₂ on monolayer MoTe₂", "family": "amorphous insulators on monolayer channels", "design": {"channel": "MoTe2", "host": "Si", "guest": "Ti", "share": 0.2, "nitrogen": 0}, "what": "one cell of amorphous Si₀.₈Ti₀.₂O₂", "formula": "Ti8O80Si32", "method": "Quenched from the melt with the learned potential PET-MAD, which also gave the vibrations, and relaxed with its cell in r²SCAN (our DFT code). The gap with vibrations is from one snapshot, so its difference from the gap at rest is noisy. A gap is at Γ. It passes over one filled level for every 20 anions, and up to as many empty ones that are spread over fewer than ten atoms. The optical permittivity is from r²SCAN in VASP.", "check_against_measurements": {"summary": "This method failed its check, against 20 barriers for holes by photoemission on MoS₂ and WS₂ of one or more layers. A change of insulator was 1.31 eV off (root mean square), where 0.5 was allowed and predicting no change gives 1.28. The values were 1.0 eV off, and the worst, one each of TiO₂ and ZnO, 2.5 eV. Three changes of channel on silica were 0.95 eV off, against 0.57. Six conduction edges by internal photoemission were from 0.4 eV too low to 1.4 eV too high. These figures are from before hydrogen was tethered to the anions in the melt. The channel's gap, which the barrier for electrons subtracts, is unchecked, as are the density, the permittivity and the bonds.", "properties": {}}, "caveats": ["By our own rule, a cell is partly crystallised if its cations' strongest Bragg peak is over half a perfect crystal's. Glassy ones have 0.15 to 0.4 of it, and some lie between.", "The hybrid's gaps of these glasses can miss those of real films by about 2 eV either way. Silica's is 9.9 eV against a measured 8.9 (Afanas'ev and Stesmans, 2000)."], "quench_ps": 13.8, "partly_crystallised": false, "density_g_cm3": 2.419, "optical_permittivity_zz": 2.449, "gap_ev": {"r2scan": 4.192, "hse06": 5.515, "dielectric_dependent_pbe0": 7.973, "dielectric_dependent_pbe0_with_vibrations": 7.953}, "cations": {"Si": {"anions_around": 4.0, "median_bond_angstrom": 1.621}, "Ti": {"anions_around": 5.125, "median_bond_angstrom": 1.876}}, "largest_force_left_ev_angstrom": 0.036, "structure_from_learned_potential": {"lattice_angstrom": [[12.103, 0.0, 0.0], [0.0, 12.103, 0.0], [0.0, 0.0, 12.103]], "sites_fractional": [["Si", 0.6326, 0.2314, 0.6986], ["O", 0.5604, 0.6663, 0.8656], ["Si", 0.8786, 0.5055, 0.3959], ["O", 0.5039, 0.2828, 0.722], ["O", 0.1946, 0.3364, 0.9905], ["O", 0.2217, 0.8573, 0.5746], ["O", 0.211, 0.6864, 0.0914], ["Si", 0.3964, 0.3416, 0.4082], ["O", 0.2541, 0.2715, 0.7542], ["Si", 0.6019, 0.9701, 0.2748], ["O", 0.9782, 0.3461, 0.0459], ["O", 0.4096, 0.4738, 0.4329], ["O", 0.0637, 0.1593, 0.9609], ["O", 0.431, 0.5817, 0.7152], ["Ti", 0.8917, 0.6209, 0.9979], ["O", 0.4985, 0.2932, 0.3381], ["O", 0.5489, 0.4047, 0.0152], ["O", 0.5249, 0.1766, 0.1412], ["O", 0.6867, 0.8162, 0.7411], ["O", 0.5084, 0.6728, 0.3956], ["O", 0.7257, 0.3007, 0.6353], ["O", 0.0587, 0.3661, 0.822], ["O", 0.8408, 0.7122, 0.626], ["O", 0.3279, 0.6101, 0.2841], ["O", 0.175, 0.8603, 0.962], ["Si", 0.4265, 0.1608, 0.0516], ["Ti", 0.1944, 0.6132, 0.2201], ["O", 0.6058, 0.4844, 0.2032], ["Si", 0.9723, 0.9534, 0.4272], ["Si", 0.9379, 0.7191, 0.5343], ["Ti", 0.2114, 0.3836, 0.8431], ["O", 0.9703, 0.4446, 0.3205], ["Ti", 0.2647, 0.3243, 0.1874], ["O", 0.3159, 0.6721, 0.4891], ["O", 0.164, 0.4663, 0.1985], ["O", 0.6761, 0.1925, 0.8196], ["Si", 0.4486, 0.2003, 0.6237], ["Si", 0.8464, 0.0391, 0.2127], ["O", 0.1253, 0.7226, 0.3022], ["O", 0.5579, 0.0833, 0.3307], ["O", 0.0891, 0.8364, 0.7648], ["Si", 0.0049, 0.1399, 0.6133], ["Si", 0.3178, 0.808, 0.493], ["O", 0.9878, 0.5664, 0.1159], ["Ti", 0.4873, 0.3593, 0.885], ["O", 0.9856, 0.7471, 0.9523], ["O", 0.9303, 0.2449, 0.5804], ["O", 0.3622, 0.4269, 0.8833], ["Si", 0.1714, 0.8494, 0.3067], ["O", 0.0579, 0.7148, 0.5939], ["Si", 0.4701, 0.9152, 0.0598], ["O", 0.2892, 0.8537, 0.37], ["O", 0.7777, 0.6891, 0.9111], ["O", 0.7751, 0.9049, 0.9423], ["Si", 0.7095, 0.7267, 0.6439], ["Si", 0.5574, 0.5721, 0.7634], ["Si", 0.1534, 0.7781, 0.6613], ["Ti", 0.0097, 0.4328, 0.1737], ["Si", 0.5611, 0.2019, 0.2668], ["Si", 0.2313, 0.1513, 0.704], ["O", 0.6046, 0.8723, 0.3627], ["O", 0.979, 0.1134, 0.7451], ["Si", 0.3929, 0.6029, 0.4017], ["Si", 0.5015, 0.4722, 0.1181], ["Si", 0.772, 0.2655, 0.1563], ["O", 0.9961, 0.9646, 0.9046], ["O", 0.898, 0.0074, 0.3302], ["O", 0.8952, 0.4308, 0.6946], ["O", 0.5187, 0.926, 0.1805], ["O", 0.1797, 0.069, 0.8004], ["O", 0.8448, 0.1059, 0.9308], ["O", 0.4455, 0.8431, 0.5158], ["O", 0.9035, 0.9777, 0.1059], ["O", 0.5492, 0.8394, 0.9808], ["O", 0.4215, 0.029, 0.0175], ["O", 0.7257, 0.2476, 0.0317], ["O", 0.4493, 0.2189, 0.9362], ["O", 0.573, 0.1436, 0.6109], ["O", 0.0911, 0.9338, 0.3698], ["Si", 0.5516, 0.7883, 0.4513], ["O", 0.7766, 0.546, 0.3184], ["O", 0.1166, 0.263, 0.1683], ["Ti", 0.6854, 0.7926, 0.8885], ["Ti", 0.4552, 0.6971, 0.9747], ["O", 0.138, 0.1584, 0.6072], ["O", 0.8334, 0.4198, 0.4887], ["O", 0.9763, 0.037, 0.5321], ["O", 0.3528, 0.1134, 0.6595], ["O", 0.2547, 0.7101, 0.7094], ["O", 0.8496, 0.3105, 0.8604], ["O", 0.4746, 0.6009, 0.0806], ["O", 0.8114, 0.3935, 0.1712], ["O", 0.6843, 0.2482, 0.2543], ["O", 0.9296, 0.6148, 0.4533], ["O", 0.5881, 0.4527, 0.8063], ["O", 0.6494, 0.6115, 0.6753], ["O", 0.3672, 0.8238, 0.0577], ["Si", 0.7731, 0.2171, 0.9108], ["Si", 0.2313, 0.8164, 0.0737], ["O", 0.3188, 0.1981, 0.1207], ["O", 0.3392, 0.6605, 0.8946], ["O", 0.4005, 0.2755, 0.5255], ["O", 0.3894, 0.4154, 0.1629], ["Si", 0.0869, 0.2695, 0.0362], ["O", 0.1943, 0.8886, 0.1793], ["Si", 0.7378, 0.5085, 0.1958], ["Si", 0.0565, 0.0859, 0.8508], ["Si", 0.847, 0.3496, 0.6003], ["Si", 0.8711, 0.9854, 0.9769], ["O", 0.2147, 0.5183, 0.7725], ["O", 0.2861, 0.3143, 0.3375], ["O", 0.9158, 0.517, 0.8971], ["O", 0.9245, 0.8359, 0.4684], ["O", 0.7737, 0.5922, 0.0988], ["Si", 0.062, 0.8358, 0.8952], ["O", 0.6541, 0.7686, 0.5316], ["O", 0.7191, 0.9971, 0.2155], ["Si", 0.3116, 0.6081, 0.7722], ["Si", 0.933, 0.4075, 0.8219], ["O", 0.8625, 0.1696, 0.1845]]}, "structure_after_r2scan": {"lattice_angstrom": [[12.115, -0.236, 0.058], [-0.236, 12.077, -0.146], [0.058, -0.146, 12.026]], "sites_fractional": [["Si", 0.6312, 0.2176, 0.6976], ["O", 0.554, 0.6689, 0.86], ["Si", 0.8738, 0.4968, 0.3977], ["O", 0.5066, 0.2724, 0.7237], ["O", 0.1975, 0.3361, 0.9966], ["O", 0.2322, 0.8639, 0.5844], ["O", 0.2163, 0.6837, 0.0938], ["Si", 0.3978, 0.3467, 0.412], ["O", 0.2554, 0.2665, 0.7567], ["Si", 0.6032, 0.979, 0.2749], ["O", 0.9823, 0.3418, 0.0511], ["O", 0.4108, 0.4797, 0.441], ["O", 0.0621, 0.1561, 0.9608], ["O", 0.4231, 0.5861, 0.7054], ["Ti", 0.8857, 0.6191, 0.9981], ["O", 0.5014, 0.3027, 0.3412], ["O", 0.5554, 0.4163, 0.0056], ["O", 0.525, 0.1867, 0.1429], ["O", 0.6979, 0.8209, 0.75], ["O", 0.5181, 0.6791, 0.4072], ["O", 0.7279, 0.288, 0.6379], ["O", 0.0585, 0.3586, 0.829], ["O", 0.8398, 0.7158, 0.6217], ["O", 0.3426, 0.611, 0.286], ["O", 0.1721, 0.8567, 0.9661], ["Si", 0.4287, 0.1643, 0.0517], ["Ti", 0.208, 0.6121, 0.2248], ["O", 0.6009, 0.4905, 0.2011], ["Si", 0.9693, 0.95, 0.4232], ["Si", 0.934, 0.7211, 0.5255], ["Ti", 0.2124, 0.3797, 0.8463], ["O", 0.9621, 0.438, 0.3171], ["Ti", 0.2648, 0.3197, 0.1869], ["O", 0.32, 0.6807, 0.4897], ["O", 0.1619, 0.468, 0.2008], ["O", 0.6734, 0.1759, 0.817], ["Si", 0.4472, 0.1964, 0.6194], ["Si", 0.8507, 0.0498, 0.216], ["O", 0.1363, 0.7185, 0.3072], ["O", 0.5572, 0.0915, 0.3313], ["O", 0.0879, 0.8342, 0.7662], ["Si", 0.0027, 0.1334, 0.6139], ["Si", 0.3236, 0.8169, 0.4963], ["O", 0.9844, 0.5711, 0.115], ["Ti", 0.4862, 0.3643, 0.8793], ["O", 0.98, 0.7442, 0.9525], ["O", 0.9307, 0.2362, 0.5797], ["O", 0.363, 0.4312, 0.8847], ["Si", 0.1757, 0.8496, 0.3112], ["O", 0.0557, 0.7312, 0.5797], ["Si", 0.4735, 0.9192, 0.0575], ["O", 0.2926, 0.8633, 0.3752], ["O", 0.7708, 0.673, 0.9073], ["O", 0.7809, 0.8879, 0.9624], ["Si", 0.711, 0.7378, 0.643], ["Si", 0.5492, 0.5781, 0.7521], ["Si", 0.152, 0.7815, 0.6587], ["Ti", 0.007, 0.4417, 0.171], ["Si", 0.5621, 0.2103, 0.2694], ["Si", 0.2291, 0.1467, 0.7013], ["O", 0.607, 0.8813, 0.361], ["O", 0.9768, 0.1075, 0.7462], ["Si", 0.4003, 0.6084, 0.4078], ["Si", 0.5006, 0.4772, 0.1114], ["Si", 0.7723, 0.2684, 0.1548], ["O", 0.9952, 0.9601, 0.9064], ["O", 0.9029, 0.0157, 0.3313], ["O", 0.8999, 0.4215, 0.6978], ["O", 0.5205, 0.9314, 0.1795], ["O", 0.1766, 0.0633, 0.797], ["O", 0.8392, 0.093, 0.927], ["O", 0.4514, 0.8554, 0.5191], ["O", 0.9107, 0.9883, 0.1102], ["O", 0.5499, 0.8397, 0.9795], ["O", 0.4314, 0.0322, 0.0134], ["O", 0.7238, 0.2348, 0.0323], ["O", 0.4483, 0.2256, 0.9376], ["O", 0.5672, 0.1354, 0.6036], ["O", 0.0906, 0.9301, 0.3717], ["Si", 0.558, 0.8016, 0.4561], ["O", 0.7702, 0.5348, 0.3249], ["O", 0.1206, 0.2517, 0.17], ["Ti", 0.6873, 0.7834, 0.8937], ["Ti", 0.4492, 0.6997, 0.9708], ["O", 0.1359, 0.1551, 0.6059], ["O", 0.8339, 0.4096, 0.4916], ["O", 0.9722, 0.0257, 0.5363], ["O", 0.3478, 0.1091, 0.6522], ["O", 0.24, 0.7006, 0.7031], ["O", 0.8485, 0.2987, 0.8615], ["O", 0.4707, 0.6045, 0.076], ["O", 0.8054, 0.4006, 0.1567], ["O", 0.687, 0.2569, 0.2574], ["O", 0.9288, 0.6083, 0.4534], ["O", 0.5792, 0.4588, 0.7894], ["O", 0.6389, 0.6243, 0.6627], ["O", 0.3666, 0.8285, 0.0546], ["Si", 0.77, 0.2033, 0.9096], ["Si", 0.2316, 0.8147, 0.0753], ["O", 0.3186, 0.1927, 0.1216], ["O", 0.3325, 0.6639, 0.888], ["O", 0.4023, 0.2779, 0.5277], ["O", 0.3892, 0.414, 0.1544], ["Si", 0.0886, 0.2655, 0.0404], ["O", 0.1969, 0.8875, 0.1829], ["Si", 0.7341, 0.5112, 0.1967], ["Si", 0.0547, 0.0811, 0.8498], ["Si", 0.8491, 0.3397, 0.6017], ["Si", 0.8728, 0.9809, 0.9825], ["O", 0.2136, 0.508, 0.7683], ["O", 0.2887, 0.3174, 0.3386], ["O", 0.9137, 0.5082, 0.9025], ["O", 0.9143, 0.8296, 0.4511], ["O", 0.7736, 0.6037, 0.109], ["Si", 0.06, 0.8332, 0.8969], ["O", 0.6608, 0.7955, 0.5374], ["O", 0.7219, 0.0081, 0.2169], ["Si", 0.3043, 0.6075, 0.7653], ["Si", 0.9338, 0.3984, 0.826], ["O", 0.8651, 0.1809, 0.1888]]}, "run_times": ["r²SCAN and HSE06 on the channel in our DFT code, 2 runs (3 to 12 atoms): 17 to 235 s each on 16 vCPUs (AMD EPYC, Intel Xeon).", "melt, quench and vibrations of the glass with PET-MAD, 6 runs (120 atoms): 1,881 to 2,859 s each on 4 vCPUs (AMD EPYC).", "r²SCAN relaxation of the glass in our DFT code, 6 runs (120 atoms): 203 to 392 s each on 16 vCPUs (AMD EPYC).", "levels of the glass in our DFT code, once with HSE06 and twice with dielectric-dependent PBE0, 6 runs (120 atoms): 291 to 526 s each on 16 vCPUs (AMD EPYC, Intel Xeon).", "melt and quench of the film with PET-MAD, 16 runs (162 atoms): 2,437 to 8,293 s each on 4 vCPUs (AMD EPYC).", "relaxation of the sheet on the film with PET-MAD and D3, 16 runs (198 atoms): 532 to 1,060 s each on 4 vCPUs (AMD EPYC).", "r²SCAN+rVV10 relaxation of the stack in our DFT code, 16 runs (198 atoms): 106 to 205 s each on 16 vCPUs (AMD EPYC, Intel Xeon)."]}